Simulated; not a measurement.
{"formula": "GeAs4Te7", "space_group": "P-3m1", "property": "dielectric response", "method": {"name": "r²SCAN perturbation theory for the field, and r²SCAN+rVV10 finite displacements for the vibrations, at 0 K", "program": "dft", "known_error": "In our tests against measurements, in r²SCAN, electronic permittivities were typically 5% off (81 crystals)."}, "notes": ["The remaining notes are on the crystal's structure and ground state.", "The ground state's two gaps alone don't show whether spin–orbit coupling has inverted the bands.", "With spin–orbit coupling a gap in r²SCAN+rVV10 is usually too narrow, unless the bands are inverted, so it needn't be nearer the real one than the gap without."], "caution": "Some of these results are doubtful; see the notes after them.", "structure": {"cell": {"a": 4.076, "c": 23.197}, "sites": [["Ge", "1a", 0, 0, 0], ["As", "2d", "1/3", "2/3", 0.1554], ["As", "2d", "1/3", "2/3", 0.4211], ["Te", "1b", 0, 0, 0.5], ["Te", "2c", 0, 0, 0.2228], ["Te", "2d", "1/3", "2/3", 0.6471], ["Te", "2d", "1/3", "2/3", 0.9248]], "relaxed_in": "r²SCAN+rVV10", "starting_structure": "a calculated one from the Materials Project"}, "values": {"static_permittivity": null, "electronic_permittivity": null, "ionic_permittivity": null, "refractive_index": null, "principal_refractive_indices": null, "birefringence": null, "reflectance_below_the_gap": null, "electronic_polarisability_Å3_per_formula_unit": null, "static_permittivity_tensor": null, "electronic_permittivity_tensor": null, "born_charges_e": null, "infrared_active_frequencies_cm-1": null, "permittivity_that_each_adds": null, "other_optical_frequencies_cm-1": null, "highest_polar_longitudinal_frequency_cm-1": null}, "ground_state": {"method": "r²SCAN+rVV10", "program": "dft", "energy_above_hull_meV_per_atom": 21, "magnetic_order": "none"}, "notes_on_the_results": {"notes": ["The numbers that follow are only as calculated, and are too unsure to count as results. The response to a field didn't converge with the k-points. The DFT code puts the error of ε∞ at 47.", "Electronic permittivity ε∞, with the ions held: 69.26 in the plane of a and b and 39.37 along c, with a mean of 59.30. Well below the gap and above the vibrations, the mean gives a refractive index of 7.700, and the birefringence is 2.048, with the lower index for a field along c.", "Born charges in e, as means over directions, with their range over an element's sites: Ge +7.55, As +8.39 to +9.50, Te −7.59 to −4.61.", "The static permittivity is too unsure to count as a result. A vibration at Γ is imaginary, at 57i cm⁻¹, so in r²SCAN+rVV10 the crystal would distort, unless zero-point motion or heat holds it. The ions' response holds only at a minimum. Moving the atoms along the vibration at 57i cm⁻¹ would lower the space group to Cm or C2, or further, depending on how its components are combined. From the electrons and the real vibrations alone, the static permittivity would be 297 in the plane of a and b and 54.8 along c, with a mean of 216.", "Optical vibrations at Γ, without the longitudinal shift, run from 57i to 202 cm⁻¹, and number 33. The lowest optical vibration's kinetic energy is 55% As, 29% Te and 16% Ge, and the highest one's 74% As and 26% Te. With the field that a long polar wave brings, the polar vibrations reach 195 cm⁻¹ at most, so the highest frequency is still the 202 of one that isn't polar.", "By site, the lowest vibration's kinetic energy is 44% As1, 16% Ge, 14% Te4 and 12% As2.", "Spin–orbit coupling more than halves the gap in r²SCAN+rVV10, so these values, which leave it out, may be far off.", "The remaining notes are on the crystal's structure and ground state.", "In r²SCAN+rVV10, a gap as narrow as this crystal's is often half the real one, or less."]}, "run_times": {"this_property": ["r²SCAN+rVV10 finite-difference Γ-point phonons with their ground state (12 atoms, 144 k-points): 7.9 min on 16 vCPUs (Intel Xeon).", "r²SCAN DFPT permittivity and Born charges with their ground state (12 atoms, 144 k-points, 432-point k-mesh for the field's response in a reduced basis): 20 min on 16 vCPUs (Intel Xeon).", "r²SCAN DFPT permittivity and Born charges with their ground state (12 atoms, 450 k-points, 768-point k-mesh for the field's response in a reduced basis): 21 min on 32 vCPUs (AMD EPYC).", "Together these used 19 vCPU-hours."]}}